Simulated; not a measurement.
{"formula": "LiPbInBr4", "space_group": "P2_1/m", "property": "orbital make-up of the electronic states", "method": {"name": "r²SCAN+rVV10, with Löwdin's projections of the states", "program": "our DFT code", "known_error": "In our tests on 61 crystals, our DFT code and VASP agreed within 0.05 eV on a centre and 1 point on a share nine times in ten, but another choice of orbitals often changes a share by 10 to 60% of itself, and typically moves a centre by 0.1 eV, or by 0.3 for an early metal's d and 0.7 for a metal's p."}, "notes": ["Our DFT code projects the states on free atoms' orbitals, made orthogonal by Löwdin's method, and our own script averages over energy, so counts and shares are approximate.", "A shell's centre is the mean energy of the middle 80% of its filled states, over all its element's atoms, and its marks are the means around their 10% and 90% points. Its count includes its share of the bonds, so a formally empty shell has one too.", "Energies are from the valence-band top, and states are counted down to −17 eV. A shell may have gaps between its marks, so its centre is a mean and needn't be a level. Weight in a distant band can pull a mark far out, and the centre too.", "The shares of the highest filled and the lowest empty state are means over any states that are degenerate with them. Those within 0.3 eV can differ, since a flatter band nearby can outweigh that state.", "The rest of the states lies in shells that aren't named, such as most elements' outer s, or in no orbital, as between the atoms. Most metals' empty p shells aren't projected on, so their neighbours' counts and shares take in part of that weight.", "These states are calculated without spin–orbit coupling, which would split Br 4p, In 5p and Pb 6p.", "The remaining notes are on the crystal's structure and ground state.", "Without spin–orbit coupling, the gap in r²SCAN+rVV10 of a halide of Tl or Pb is typically about 10% too narrow.", "With spin–orbit coupling a gap in r²SCAN+rVV10 is usually too narrow, so it needn't be nearer the real one than the gap without."], "values": {"filled_shells": {"Pb 6s": {"electrons_per_atom": 2.0, "centre_eV": -6.97, "lower_mark_eV": -7.7, "upper_mark_eV": -1.4}, "Pb 6p": {"electrons_per_atom": 1.3, "centre_eV": null, "lower_mark_eV": null, "upper_mark_eV": -1.8}, "In 5s": {"electrons_per_atom": 1.9, "centre_eV": -2.11, "lower_mark_eV": -4.2, "upper_mark_eV": -0.2}, "In 5p": {"electrons_per_atom": 0.8, "centre_eV": null, "lower_mark_eV": null, "upper_mark_eV": -1.6}, "Br 4p": {"electrons_per_atom": 5.5, "centre_eV": -2.05, "lower_mark_eV": -3.5, "upper_mark_eV": -0.9}}, "shares_within_0.3_eV_of_the_valence_band_top_percent": {"Br 4p": 51, "In 5s": 43, "Pb 6s": 2, "Pb 6p": 1, "In 5p": 1, "the rest": 2}, "shares_within_0.3_eV_of_the_conduction_band_bottom_percent": {"Pb 6p": 55, "In 5p": 26, "Br 4p": 8, "the rest": 9}, "shares_of_the_highest_filled_state_percent": {"Br 4p": 54, "In 5s": 44, "In 5p": 1, "the rest": 1}, "shares_of_the_lowest_empty_state_percent": {"Pb 6p": 49, "In 5p": 35, "Br 4p": 5, "the rest": 11}}, "structure": {"cell": {"a": 7.019, "b": 7.213, "c": 8.81, "beta": 108.86}, "sites": [["Li", "2e", 0.224, 0.25, 0.3049], ["Pb", "2e", 0.7736, 0.25, 0.4424], ["In", "2e", 0.7447, 0.25, 0.9392], ["Br", "2e", 0.4289, 0.25, 0.126], ["Br", "2e", 0.4365, 0.25, 0.59], ["Br", "4f", 0.0185, 0.0066, 0.7319]], "relaxed_in": "r²SCAN+rVV10", "starting_structure": "a calculated one from the Alexandria database"}, "ground_state": {"method": "r²SCAN+rVV10", "program": "our DFT code", "energy_above_hull_meV_per_atom": 52, "magnetic_order": "none"}, "notes_on_the_results": {"notes": ["Part of Pb 6p lies far down, among the s bands, which pull its lower mark down to −13.4 eV, and can pull its centre too, which comes out at −3.89 eV, so neither is given as a value.", "Part of In 5p lies far down, among the s bands, which pull its lower mark down to −14.3 eV, and can pull its centre too, which comes out at −4.36 eV, so neither is given as a value."]}, "run_times": {"this_property": ["Our DFT code, r²SCAN+rVV10 single point with density of states (14 atoms, 48 k-points, 504-point k-mesh for the density of states): 44 s on 16 vCPUs (Intel Xeon)."]}}